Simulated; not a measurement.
{"formula": "Pb3SnBr8", "space_group": "R-3m", "property": "band gap", "method": {"name": "HSE06, without phonons or spin–orbit coupling, but for the values that name the coupling", "program": "dft", "known_error": "In our tests on ten halides of Tl or Pb, HSE06 without spin–orbit coupling missed the measured gap by 0.3 eV on average, either way."}, "notes": ["The change that spin–orbit coupling makes to the gap is from HSE06 made self-consistent with it.", "In our tests on five halides of Tl or Pb, HSE06's gap with the coupling was 0.4 to 1.0 eV narrower than the measured one.", "Coordinates of k are in the reciprocal axes of the conventional cell."], "values": {"band_gap_eV": 2.88, "gap_type": "indirect", "valence_top_at": "zone-boundary point k = (0, 0.5, 1)", "conduction_bottom_at": "zone-boundary point k = (0, 0, 1.5)", "least_direct_gap_eV": 2.94, "least_direct_gap_at": "zone-boundary point k = (0, 0, 1.5)", "band_gap_with_spin_orbit_eV": 2.49, "least_direct_gap_with_spin_orbit_eV": 2.53}, "structure": {"cell": {"a": 8.802, "c": 18.705}, "sites": [["Pb", "9d", 0.5, 0, 0.5], ["Sn", "3b", 0, 0, 0.5], ["Br", "6c", 0, 0, 0.2553], ["Br", "18h", 0.1645, 0.8355, 0.5882]], "relaxed_in": "r²SCAN+rVV10", "starting_structure": "a calculated one from the Alexandria database"}, "ground_state": {"method": "r²SCAN+rVV10", "program": "dft", "energy_above_hull_meV_per_atom": 43, "band_gap_eV": 2.39, "band_gap_with_spin_orbit_eV": 2.01, "magnetic_order": "none"}, "run_times": {"this_property": ["HSE06 single point with band energies, 2 runs (12 atoms, 3×3×3 k-mesh): 13 s (bands at 1 k-point) and 15 s (bands at 3 k-points) on 16 vCPUs (AMD EPYC).", "HSE06 single point (12 atoms, 2×2×2 k-mesh): 5 s on 16 vCPUs (AMD EPYC).", "HSE06+SOC single point (12 atoms, 2×2×2 k-mesh): 23 s on 16 vCPUs (AMD EPYC).", "Together these used 15 vCPU-minutes."]}}